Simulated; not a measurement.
{"formula": "Cs2MnSnTe4", "space_group": "Fddd", "property": "magnetic ground state among collinear orders", "method": {"name": "r²SCAN+rVV10", "program": "dft", "known_error": "On insulators without a U in our tests, it told rightly whether a magnet has a net moment or is an antiferromagnet in 124 of 135, missed measured ordered moments by 0.4 μB on average, and gave an order to 9 of 22 that really have none. Its competing phases and elements may have used one too. Put on one zero, their energies agreed within 0.13 meV per atom in nine of ten, but about one magnetic run in fifty ended in another state."}, "notes": ["The moments are spins alone, and a site's is that within a sphere whose radius is about 0.4 of its atom's shortest bond.", "The values with spin–orbit coupling rest on a further run, with no atom moved and the spins started along c. All the others leave it out.", "Without a U, the gap in r²SCAN+rVV10 of a compound with moments on an open d shell can be several times too narrow."], "caution": "Some of these results are doubtful; see the notes after them.", "structure": {"origin_choice": 2, "cell": {"a": 6.768, "b": 14.936, "c": 25.973}, "sites": [["Cs", "16g", 0.125, 0.125, 0.4403], ["Mn", "8a", 0.125, 0.125, 0.125], ["Sn", "8b", 0.125, 0.125, 0.625], ["Te", "32h", 0.1241, 0.2751, 0.9363]], "relaxed_in": "r²SCAN+rVV10", "starting_structure": "a measured one from the Crystallography Open Database"}, "values": {"magnetic_order": "antiferromagnetic", "kind_of_order_is_decided_in_this_method": true, "net_moment_μB_per_formula_unit": 0.0, "site_moments_μB": {"Mn": [4.37, -4.37]}, "with_spin_orbit": {"sizes_of_spin_moments_μB": {"Mn": 4.37}}, "without_it_on_the_same_k_points": {"sizes_of_spin_moments_μB": {"Mn": 4.37}}, "list_of_orders": [{"order": "the ground state's order (spins opposed in all of the Mn–Mn pairs at 6.75 Å and 1/4 at 7.68 Å)", "energy_meV_per_magnetic_atom": -6.2}, {"order": "spins opposed in all of the Mn–Mn pairs at 6.75 Å and 3/4 at 7.68 Å", "energy_meV_per_magnetic_atom": -5.6}, {"order": "spins opposed in none of the Mn–Mn pairs at 6.75 Å and half at 7.68 Å", "energy_meV_per_magnetic_atom": -2.2}, {"order": "spins opposed in none of the Mn–Mn pairs at 6.75 Å and all at 7.68 Å", "energy_meV_per_magnetic_atom": -0.8}, {"order": "parallel spins", "energy_meV_per_magnetic_atom": 0}]}, "ground_state": {"method": "r²SCAN+rVV10", "program": "dft", "energy_above_hull_meV_per_atom": 4}, "notes_on_the_results": {"notes": ["By their coarse meshes of k-points, the list's energies can be several meV off.", "Spins are opposed in all of the Mn–Mn pairs at 6.77 Å and in 1/4 at 7.68 Å. The spins form (111) layers 1.5 to 4.5 Å apart, two up and two down. With its spins parallel, the net moment is 5.00 μB per formula unit, which counts the spin outside the spheres too.", "This is the lowest state found from five collinear starts. The list's distances and energies, per Mn, are from rougher runs with fewer k-points, on the structure relaxed from parallel spins. With the two compared states relaxed and with the full k-points, this state lies 6.2 meV per Mn below parallel spins."]}}